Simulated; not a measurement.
{"step": "Al(N(CH3)2)2(Cp)* → Al(N(CH3)2)(Cp)* + N(CH3)2*", "abbreviations": {"Cp": "cyclopentadienyl, C5H5"}, "face": "η₂-CuAl(001)", "about": "Part of a network of reactions for the thermal atomic layer deposition of CuAl on itself. The slab was cut from the crystal at rev-vdW-DF2's lattice (a = 12.064, b = 4.085, c = 6.914 Å), and is 11.3 Å thick, with its lowest 70% of atoms held and Al and Cu outermost. That cell is monoclinic, with β = 124.9°. In rev-vdW-DF2 it had the lowest surface energy of 43 endings of 6 low-index faces that aren't polar, each in its smallest cell, at chemical potentials midway between those of the film's equilibria with its two neighbouring solids. In rev-vdW-DF2's tests of this slab with Cl, CO and an adatom, a finer k-mesh than the energies' moved an energy of adsorption by up to 0.02 eV (1.6%), a wider cell (where the site was the same) by 0.01 eV (1.1%), and more held layers by 0.05 eV (3.6%), where the percentages are of those energies' mean size. The film is taken to be this form of the crystal, though it may grow in another, or be amorphous.", "method": "Plane-wave PAW DFT in our DFT code. rev-vdW-DF2 made the structures and vibrations, from starts that learned potentials proposed, and r²SCAN+rVV10, optB88-vdW and RPBE are single points on those structures. optB88-vdW is close kin to rev-vdW-DF2, so their agreement shows little, and RPBE has no dispersion, so it binds large fragments too weakly. A star marks what is adsorbed. Each fragment is alone in its cell on a clean face, where a film that grows is crowded and rough. Energies are electronic, with no zero-point energy unless they say so. The slab is Al72Cu66, with its lowest 96 atoms held, in a cell of 1.48 nm² by 30 Å, with a dipole correction. Its k-mesh is 2×2 shifted for structures and 3×3 shifted for energies, which are extrapolated from a Gaussian smearing of 0.2 eV. Each energy had a search for lower electronic states. rev-vdW-DF2's also tested for a magnet, and the other methods have spin only where it found one. Wavenumbers are with the slab held still, so by the reduced mass the stretch of a bond to one of its atoms is too low, by up to about half where that atom is much the lighter. Reactants and products are each at their lowest found, and apart, from runs that aren't among those timed here. Free molecules and solids were relaxed in rev-vdW-DF2 too, in cells and meshes of their own, and each method has one cutoff for them and the slab. Atoms count as bonded within 1.22 times the sum of their covalent radii plus 0.1 Å, and hollows of different stacking aren't told apart.", "search": "The learned potential PET-MAD began 18 scans and 40 guesses with the bonds half made, and refined the lowest, which it also tried at 24 other places. Another learned potential climbed from 32 copies of the lowest tops. DFT tried 4 of the lowest paths, and a lower one may exist. Moves between sites and conformers are taken to be faster than the step. One calculator jumped between all these structures, which is the likely cause of any warning on its trajectory's energy.", "known_errors": ["Against 15 barriers of small molecules on Ru, Rh, Ir and NiAl, derived from measurements (three are those of functionals that match molecular beams, one of them RPBE), the mean absolute error was 0.41 eV (46% of the mean size) in rev-vdW-DF2, 0.50 (55%) in r²SCAN+rVV10, 0.35 (39%) in optB88-vdW and 0.16 (18%) in RPBE. On average rev-vdW-DF2 put the 7 from the gas 0.56 eV (77%) too low, the 5 splittings on the surface 0.29 eV (31%) too low and the 3 recombinations 0.28 eV (22%) too high. In rev-vdW-DF2, 29 differences between them of over 0.2 eV (0.87 on average) were 58% off, and 86% had the right sign. So rev-vdW-DF2 missed our pass mark (0.2 eV and 25%, with differences under 50% off and 85% right in sign). RPBE met it. Trends between faces are barely tested. No measured case had a halogen, a precursor or a large ligand, or was on Mo or a silicide.", "In all 26 whole reactions that were checked against tabulated enthalpies (of metal halides, carbonyls and RuO₄), all four methods put the way from the gaseous precursor to the film too far uphill, by a mean 1.6 to 1.9 eV a molecule (47% to 57% of the mean size). Their spread doesn't show this error, and how it's shared among the steps is unknown.", "A random 162 steps were searched again on PET-MAD alone, about three times as hard and from another seed. In rev-vdW-DF2 its top was over 0.1 eV lower (about 14% of a typical barrier) in 24, and that much higher in 11. Only 10 of the lower ones were converged saddles that lead to the products, and those were at most 0.5 eV lower.", "As a test of the program alone, VASP made r²SCAN+rVV10 single points on the same structures for 1099 steps of smaller fragments without spin. Its barriers differed from our DFT code's by a mean 0.004 eV (0.6% of their mean size), and by at most 0.03."], "outcome": "The top is a saddle that was converged on DFT's forces, with a negative curvature along its mode. DFT relaxations from its two sides gave the structures before and after it. Those could stop at 0.05 eV/Å, so either may be a shelf and no true minimum.", "top_above_the_reactants_eV": {"rev-vdW-DF2": 0.79, "r²SCAN+rVV10": 0.75, "optB88-vdW": 0.82, "RPBE": 0.32, "range": "0.50 eV, 75% of their mean size (0.07 eV without RPBE)"}, "top_above_the_free_molecule_eV": {"rev-vdW-DF2": -2.44, "r²SCAN+rVV10": -2.6, "optB88-vdW": -2.57, "RPBE": -0.68, "range": "1.92 eV, 93% of their mean size (0.16 eV without RPBE)", "signs": "agree"}, "reaction_energy_eV": {"rev-vdW-DF2": 0.29, "r²SCAN+rVV10": 0.41, "optB88-vdW": 0.29, "RPBE": -0.19, "range": "0.60 eV, 203% of their mean size (0.12 eV without RPBE)", "signs": "differ, but only by RPBE's"}, "rates": {"about": "By transition-state theory, at kT/h over the highest in free energy of the top and the two sides, with no tunnelling, diffusion or count of equivalent paths. Where two fragments meet, a constant is per site, and is to be multiplied by both coverages. The adsorbate's atoms vibrate harmonically on a rigid slab, with imaginary modes and those under 50 cm⁻¹ raised to that, which understates the entropy of what is loosely bound.", "°C": [200, 300, 400], "forward": {"rev-vdW-DF2_zero_point_change_to_the_top_eV": -0.02, "rev-vdW-DF2_prefactor_over_the_top_at_300_°C_per_s": "1.0e+15", "log10_rate_constant_per_s": {"rev-vdW-DF2": [6.7, 8.3, 9.3], "r²SCAN+rVV10": [7.1, 8.6, 9.6], "optB88-vdW": [6.4, 8.0, 9.1], "RPBE": [11.7, 12.4, 12.8], "range": [5.3, 4.4, 3.7], "range_without_RPBE": [0.7, 0.6, 0.5]}}, "backward": {"rev-vdW-DF2_zero_point_change_to_the_top_eV": -0.01, "rev-vdW-DF2_prefactor_over_the_top_at_300_°C_per_s": "6.7e+12", "log10_rate_constant_per_s": {"rev-vdW-DF2": [7.6, 8.5, 9.1], "r²SCAN+rVV10": [9.3, 9.9, 10.4], "optB88-vdW": [7.3, 8.3, 8.9], "RPBE": [7.4, 8.4, 9.0], "range": [2.0, 1.6, 1.5], "range_without_RPBE": [2.0, 1.6, 1.5]}}, "from_the_gas": {"about": "Of an ideal gas that is trapped at every collision, and then either leaves or takes this step, on 15 sites a nm².", "collisions_per_site_and_s_at_10_Pa": [6000.0, 5500.0, 5000.0], "log10_chance_per_collision": {"rev-vdW-DF2": [0.0, 0.0, 0.0], "r²SCAN+rVV10": [0.0, 0.0, 0.0], "optB88-vdW": [0.0, 0.0, 0.0], "RPBE": [-0.4, -1.4, -2.1], "range": [0.4, 1.4, 2.1], "range_without_RPBE": [0.0, 0.0, 0.0]}}}, "in_rev-vdW-DF2": {"apart": {"Al(N(CH3)2)2(Cp)*": "Al to 2 Al and 1 Cu; N to 1 Al (×2); C to 1 Al (×4)", "Al(N(CH3)2)(Cp)*": "Al to 3 Al and 2 Cu; N to 1 Al", "N(CH3)2*": "N to 2 Al"}, "along_the_path": {"before": {"eV_against_the_top_on_the_structures_mesh": -0.51, "parting_Al1–N6_Å": 2.03, "bonded": "Al to 2 Al and 1 Cu; N to 1 Al (×2)"}, "top": {"eV_against_the_top_on_the_structures_mesh": 0.0, "parting_Al1–N6_Å": 3.26, "bonded": "Al to 2 Al and 1 Cu; N to 1 Al (×2)"}, "after": {"eV_against_the_top_on_the_structures_mesh": -0.01, "parting_Al1–N6_Å": 3.66, "bonded": "Al to 2 Al and 1 Cu; N to 1 Al (×2)"}}, "at_the_top": {"bonds_to_the_slab_Å": {"Al1–Cu(s)": [2.33], "Al1–Al(s)": [2.82, 3.12], "N6–Al(s)": [1.88], "N15–Al(s)": [2.02]}, "own_bonds_Å": {"C2–N6": 1.46, "N6–C7": 1.45, "Al1–N15": 2.0, "C11–N15": 1.48, "N15–C16": 1.48, "Al1–C20": 2.27, "Al1–C22": 2.11, "C20–C22": 1.45, "C22–C24": 1.44, "C24–C26": 1.4, "C20–C28": 1.41, "C26–C28": 1.41}, "bader_charge_e": -0.62, "bader_charges_e": {"Al1": 1.84, "C2": 0.33, "N6": -1.35, "C7": 0.34, "C11": 0.29, "N15": -1.5, "C16": 0.29, "C20": -0.27, "C22": -0.43, "C24": -0.09, "C26": -0.07, "C28": -0.09}, "work_function_eV": {"clean": 4.1, "with_it": 3.6}, "d_band_centre_of_the_bonded_atoms_when_clean_eV": -3.42, "largest_move_of_a_slab_atom_Å": 0.38, "wavenumbers_cm-1": "36i 43 46 56 75 87 99 118 129 140 166 185 198 201 203 230 254 259 272 299 301 322 351 419 467 485 500 579 603 738 747 772 822 829 849 889 891 925 982 997 1018 1040 1055 1059 1066 1075 1098 1108 1113 1123 1137 1203 1213 1240 1325 1355 1380 1382 1402 1406 1411 1414 1417 1420 1431 1433 1435 1447 1448 1449 2748 2812 2876 2879 2887 2890 2941 2944 2977 2979 2993 3022 3097 3097 3110 3145 3160", "structure_Å": "Al1 0.00 0.00 2.18; C2 0.34 -3.72 2.96; H3 1.30 -3.32 2.61; H4 0.40 -4.83 2.88; H5 0.23 -3.48 4.04; N6 -0.77 -3.17 2.19; C7 -2.00 -3.76 2.67; H8 -2.14 -3.58 3.76; H9 -2.02 -4.87 2.54; H10 -2.88 -3.37 2.14; C11 -2.19 1.91 2.92; H12 -3.24 2.22 2.73; H13 -2.07 1.75 4.01; H14 -1.53 2.72 2.59; N15 -1.89 0.67 2.18; C16 -2.83 -0.38 2.63; H17 -2.63 -1.32 2.09; H18 -3.87 -0.08 2.44; H19 -2.71 -0.58 3.71; C20 1.00 1.40 3.65; H21 0.39 2.28 3.82; C22 0.73 0.06 4.15; H23 -0.06 -0.21 4.85; C24 1.90 -0.72 3.86; H25 2.02 -1.77 4.11; C26 2.83 0.09 3.20; H27 3.79 -0.24 2.80; C28 2.28 1.38 3.06; H29 2.76 2.23 2.57; Al(s) 0.99 1.84 -0.15; Cu(s) 0.38 -0.53 -0.06; Al(s) -1.77 0.94 0.19; Al(s) -0.43 -2.90 0.36"}}, "notes": ["Whatever has over nine atoms other than H is in a wider cell than the rest. Each energy is taken against its own cell's clean slab.", "No barrier was sought between the gas and its adsorbed state."], "doubts": ["Some of these results are doubtful; see the notes after them."], "notes_on_the_results": {"doubts": ["Al(N(CH3)2)2(Cp)* has a ring that lies on the slab, and holds its Al by only one carbon, so it's well on the way to splitting."]}, "run_times": ["a search for a fragment's poses with the learned potential PET-MAD (167 atoms): 2,304 s on 16 vCPUs (AMD EPYC).", "a search for a step's saddles with the learned potential PET-MAD (167 atoms): 2,431 s on 16 vCPUs (AMD EPYC).", "rev-vdW-DF2 search for a saddle and its ends in our DFT code, with the learned potential PET-MAD choosing the steps, 3 runs (167 atoms): 2,722 to 4,350 s each on 16 vCPUs (AMD EPYC, Intel Xeon).", "rev-vdW-DF2 relaxation of a slab in our DFT code (138 atoms): 83 s on 16 vCPUs (AMD EPYC).", "rev-vdW-DF2 single point on a slab in our DFT code, with a search for lower electronic states, 3 runs (138 to 167 atoms): 58 to 892 s each on 16 vCPUs (AMD EPYC, Intel Xeon).", "r²SCAN+rVV10 single point on a slab in our DFT code, with a search for lower electronic states, 2 runs (138 to 167 atoms): 311 to 394 s each on 16 vCPUs (AMD EPYC).", "optB88-vdW single point on a slab in our DFT code, with a search for lower electronic states, 2 runs (138 to 167 atoms): 99 to 238 s each on 16 vCPUs (AMD EPYC, Intel Xeon).", "RPBE single point on a slab in our DFT code, with a search for lower electronic states, 2 runs (138 to 167 atoms): 116 to 166 s each on 16 vCPUs (AMD EPYC, Intel Xeon).", "searches for saddles and their ends with a learned potential, and not DFT (167 atoms): 15 s on one shared H100.", "rev-vdW-DF2 relaxation of a held top in our DFT code, with the learned potential PET-MAD choosing the steps (167 atoms): 165 s on 16 vCPUs (AMD EPYC).", "rev-vdW-DF2 force constants of an adsorbate by finite differences in our DFT code, 5 runs (167 atoms): 1,204 to 2,010 s each on 16 vCPUs (AMD EPYC, Intel Xeon)."]}